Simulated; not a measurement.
{"formula": "Rb3IF8", "space_group": "P6_3mc", "property": "electric field gradients and quadrupole couplings", "method": {"name": "r²SCAN", "program": "dft", "known_error": "In our tests on 74 crystals, 83 quadrupole couplings of various elements lay typically 10% from the measured ones, and within 25% four times in five, though small ones can be far off."}, "notes": ["The gradients are for atoms at rest. Vzz is the tensor's principal value of largest size. A coupling is the size of eQVzz/h, for the isotope's tabulated quadrupole moment Q (Stone, IAEA, INDC(NDS)-0833, 2021). A site's number counts its element's sites in the structure's order.", "Spin–orbit coupling is left out, which can move the gradients at and beside I. In our tests it moved some heavy elements' by next to nothing, and Bi's in Bi₂Se₃ by over half.", "The remaining notes are on the crystal's structure and ground state.", "The gap of a halide in r²SCAN is typically 25 to 35% too narrow, by our tests.", "With spin–orbit coupling a gap in r²SCAN is usually too narrow, so it needn't be nearer the real one than the gap without."], "structure": {"cell": {"a": 8.694, "c": 6.635}, "sites": [["Rb", "6c", 0.1543, 0.8457, 0], ["I", "2b", "1/3", "2/3", 0.499], ["F", "2a", 0, 0, 0.2423], ["F", "2b", "1/3", "2/3", 0.1753], ["F", "6c", 0.2004, 0.7996, 0.4216], ["F", "6c", 0.4339, 0.5661, 0.6973]], "relaxed_in": "r²SCAN", "starting_structure": "a guess, made by putting other elements into another crystal's structure, and relaxing or resizing it with learned potentials"}, "values": {"sites": {"Rb": {"Vzz_1e21_V_per_m2": -3.85, "asymmetry": 0.03, "isotope": "87Rb", "quadrupole_coupling_size_MHz": 12.4, "highest_NQR_line_MHz": 6.21}, "I": {"Vzz_1e21_V_per_m2": -6.87, "asymmetry": 0.0, "Vzz_axis": "along c (towards a neighbouring F)", "isotope": "127I", "quadrupole_coupling_size_MHz": 114, "highest_NQR_line_MHz": 34.3}, "F1": {"Vzz_1e21_V_per_m2": -1.03, "asymmetry": 0.0}, "F2": {"Vzz_1e21_V_per_m2": 10.0, "asymmetry": 0.0}, "F3": {"Vzz_1e21_V_per_m2": 12.2, "asymmetry": 0.28}, "F4": {"Vzz_1e21_V_per_m2": 15.5, "asymmetry": 0.08}}}, "ground_state": {"method": "r²SCAN", "program": "dft", "energy_above_hull_meV_per_atom": 0, "magnetic_order": "none"}, "notes_on_the_results": {"notes": ["By Löwdin's projections, I's p orbital along the axis of Vzz holds 0.78 electrons, and the two across it 0.75 each on average. These counts move charge from anions to cations, so they compare only between sites with like neighbours, and to about 0.03 electron. In our tests an imbalance of under 0.2 electron followed the gradient poorly."]}, "run_times": {"this_property": ["r²SCAN single point with electric field gradients (24 atoms, 150 k-points): 39 s on 4 vCPUs (Intel Xeon).", "r²SCAN single point (24 atoms, 150 k-points): 53 s on 4 vCPUs (Intel Xeon).", "Together these used 6.1 vCPU-minutes."]}}